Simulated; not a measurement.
{"material": "amorphous SiO₂/largely crystalline HfO₂ with an oxide layer of 75% Ra and 25% Ta", "family": "dipole layers between amorphous silica and largely crystalline hafnia", "design": {"dopant": "Ra", "codopant": "Ta", "share": 25}, "added_cations_1e14_per_cm2": {"Ra": 5.44, "Ta": 1.81}, "method": "Learned potentials made this structure. NEP89 quenched the two films, and PET-MAD relaxed them, and then, with every mass set to 25 u, melted the middle of the stack at 5000 K, held it at 3200 K for 4.5 ps, cooled it to 1400 K in 9 ps and then to 100 K, and relaxed it. r²SCAN at 500 eV (PAW, Γ point, dipole correction) then relaxed it for up to 12 steps, towards 0.12 eV/Å. Atoms tagged 0 stayed where the potentials put them, and those tagged 2 moved as one body. The undoped stacks' and crystalline oxides' values were calculated beforehand in the DFT code, with the same PAW files. A threshold shift is the vacuum step of a blank, which is the same stack with a layer of HfO₂, less this stack's.", "check_against_measurements": "This method missed its check: for six elements, differences between mean shifts were 0.32 V off, where 0.25 was allowed and predicting no change gives 0.44. That supports a large change's direction, and not its size. The other quantities are unchecked. No measured shift was compared for Ra.", "limits": "There is no silicon channel, gate metal or fixed charge, and the layer was put at the interface by hand. The potentials have no explicit long-range electrostatics. PET-MAD's energies favour large dipoles more than r²SCAN's do, so it probably exaggerates differences between layers. The slab's free faces can set its gap. The melt's height is fixed by an assumed volume for each oxide, which the added thickness mostly repeats.", "note": "This is one small glass. Its step scatters from glass to glass by 0.6 to 1.2 V, depending on the layer, so only the mean of many is a prediction. A state's shares are as the DFT code divides it among the atoms, and another division would give other shares.", "zero_of_the_shifts": "The blank only adds HfO₂ to HfO₂, which should shift nothing, yet its vacuum step lies 0.26 ± 0.05 V from that of the stack with no layer, for an unknown cause. So the zero of these shifts is unsure by about that much, and those from the blank were mostly more negative than the measured ones.", "threshold_shift_of_all_cells_V": {"mean": -0.951, "standard_error": 0.089, "cells": 128, "mean_from_the_stack_with_no_layer": -0.686}, "r2SCAN": {"vacuum_step_hafnia_less_silica_eV": -0.364, "slab_gap_eV": 3.849, "highest_filled_state_shares": {"O": 0.91, "Si": 0.0, "Hf": 0.04, "Ra": 0.05, "Ta": 0.0}, "lowest_empty_state_shares": {"O": 0.4, "Si": 0.0, "Hf": 0.6, "Ra": 0.0, "Ta": 0.0}, "threshold_shift_V": -1.16, "largest_force_left_eV_per_angstrom": 0.106, "dopants": {"Ra": {"effective_coordination_number": 5.41, "oxygen_bond_angstrom": 2.744, "share_of_its_oxygens_on_Si": 0.28, "share_of_its_oxygens_on_Hf": 0.6}, "Ta": {"effective_coordination_number": 3.94, "oxygen_bond_angstrom": 1.863, "share_of_its_oxygens_on_Si": 0.0, "share_of_its_oxygens_on_Hf": 0.62}}, "Si_O_Si_bridges": 45, "oxygens_on_one_Si": 5, "O_O_bonds": 0}, "structure_from_the_learned_potentials": {"cell_angstrom": [10.5, 10.5, 30.0], "elements": "O Si Si O O O Si O O O O Si O Si Si O Si Si O O O Si Si O O O O O O O O O Si O O O Si Si O O O Si O O O O Si O Si O Si O O O O Si O O Si Si O O Si Si O O Si O Si O O O Hf O O Hf O O Hf O O O Hf Hf Hf O O Hf O O Hf O O Hf O O O Hf O O O O O O Hf Hf O O O O O O O O O O O Hf Hf O O O O O O Hf Hf O O Hf O O Hf Hf Hf O O O O Hf O Hf Hf Hf O O Ra Ta O Ra O O O Ra Ra Ra Ra O O O O Ta O", "tags": "1101111001111010111110111011011110010100000000110000011001111100100100001221221122211221221112221111111221112112122212211121221222112222211112211111111111111111111", "positions_angstrom": [[1.48, 2.528, 9.532], [1.908, 9.15, 9.343], [0.545, 3.571, 8.806], [1.231, 1.767, 11.952], [10.175, 4.238, 9.98], [5.078, 2.057, 9.872], [4.914, 3.108, 13.195], [4.433, 6.752, 5.219], [5.133, 9.379, 5.715], [8.123, 9.321, 10.142], [4.869, 5.52, 9.43], [9.739, 5.582, 10.768], [7.357, 9.286, 12.701], [8.955, 9.348, 6.855], [4.794, 7.332, 12.239], [5.259, 4.156, 5.275], [2.062, 6.829, 10.768], [6.961, 8.971, 11.237], [0.666, 7.019, 17.21], [5.5, 3.701, 14.522], [6.114, 2.27, 12.318], [8.358, 6.497, 8.109], [4.135, 9.827, 11.088], [4.638, 4.021, 11.814], [3.441, 2.403, 13.47], [4.256, 7.725, 7.656], [8.996, 6.52, 9.632], [0.802, 5.982, 11.304], [6.817, 6.023, 8.033], [0.026, 1.881, 16.593], [8.99, 5.345, 12.132], [6.046, 7.61, 11.093], [5.914, 0.817, 9.285], [9.848, 2.943, 7.832], [9.446, 10.3, 8.069], [5.72, 10.158, 10.548], [4.066, 5.213, 5.653], [2.499, 1.202, 12.851], [5.896, 3.523, 7.685], [5.955, 1.586, 5.76], [10.474, 4.151, 5.542], [6.244, 3.152, 6.139], [1.408, 8.662, 7.892], [2.59, 8.597, 5.652], [10.284, 9.016, 5.93], [8.441, 7.936, 7.429], [5.709, 3.124, 10.948], [9.731, 1.066, 10.425], [6.064, 0.06, 6.373], [7.864, 3.404, 5.953], [1.165, 8.214, 6.359], [2.559, 4.74, 5.205], [1.379, 4.453, 7.708], [7.472, 1.157, 9.24], [3.426, 0.63, 11.646], [1.242, 4.994, 6.157], [0.971, 6.608, 6.188], [2.479, 6.469, 9.24], [0.829, 1.351, 10.433], [8.756, 0.188, 9.48], [3.518, 9.255, 9.708], [6.766, 4.021, 10.092], [9.262, 3.897, 6.617], [3.867, 6.323, 8.446], [1.411, 0.115, 9.635], [5.434, 0.229, 7.873], [4.122, 8.143, 6.058], [1.368, 8.288, 10.606], [6.134, 4.733, 8.746], [9.126, 5.378, 7.259], [7.634, 10.082, 6.216], [3.843, 5.244, 7.252], [1.964, 3.213, 20.712], [5.597, 7.714, 22.978], [5.595, 10.438, 22.785], [0.303, 0.787, 19.3], [9.096, 7.714, 22.977], [7.348, 5.228, 24.739], [9.805, 8.619, 17.346], [9.749, 4.398, 15.35], [9.099, 10.437, 22.785], [0.346, 2.787, 24.789], [9.096, 3.935, 24.366], [9.049, 3.263, 20.924], [7.421, 0.856, 19.093], [3.845, 5.228, 24.74], [9.094, 2.463, 22.977], [1.389, 0.352, 16.005], [3.845, 8.036, 24.791], [7.346, 2.786, 24.795], [8.978, 8.648, 20.706], [0.422, 9.69, 20.645], [9.141, 2.142, 19.124], [9.098, 9.184, 24.368], [0.347, 8.036, 24.791], [0.347, 10.479, 24.742], [2.131, 7.544, 19.316], [3.857, 6.272, 19.343], [2.994, 1.371, 16.469], [5.318, 7.741, 19.172], [9.109, 9.985, 18.853], [7.389, 1.842, 21.178], [0.389, 7.112, 21.21], [0.345, 5.229, 24.74], [2.097, 3.934, 24.366], [0.552, 6.042, 19.431], [3.873, 7.029, 21.242], [5.72, 2.014, 19.168], [7.346, 10.477, 24.742], [1.884, 2.033, 19.166], [5.061, 4.706, 19.449], [9.098, 5.188, 22.782], [3.832, 2.632, 21.21], [2.097, 10.437, 22.785], [5.597, 5.188, 22.783], [5.597, 2.463, 22.979], [7.378, 7.369, 21.189], [5.597, 3.935, 24.366], [7.346, 6.599, 23.266], [1.116, 10.069, 17.932], [8.197, 7.902, 16.541], [0.174, 4.417, 20.675], [2.097, 2.463, 22.977], [9.412, 7.434, 19.184], [3.846, 2.787, 24.792], [3.846, 1.348, 23.268], [5.731, 3.224, 20.721], [7.347, 8.036, 24.793], [2.095, 5.188, 22.783], [2.097, 9.184, 24.367], [2.621, 8.965, 16.011], [3.804, 9.589, 20.702], [0.345, 6.598, 23.265], [5.597, 9.185, 24.368], [0.345, 1.348, 23.266], [2.096, 7.715, 22.975], [3.846, 10.478, 24.743], [1.823, 0.38, 13.999], [3.712, 6.313, 17.247], [2.081, 8.609, 21.02], [10.119, 9.716, 15.731], [7.345, 1.349, 23.268], [3.846, 6.599, 23.265], [5.578, 8.56, 20.966], [4.285, 8.9, 12.372], [6.676, 0.257, 17.417], [7.668, 10.232, 15.047], [2.317, 7.167, 16.287], [7.129, 9.745, 20.362], [7.322, 6.034, 18.385], [7.66, 3.43, 16.926], [7.503, 4.339, 20.473], [9.908, 4.801, 18.198], [1.035, 4.336, 13.534], [4.41, 3.389, 16.918], [7.467, 5.633, 14.171], [4.145, 10.22, 18.052], [0.322, 1.852, 21.195], [2.315, 4.89, 19.48], [2.153, 6.246, 14.749], [5.322, 6.716, 13.559], [9.487, 3.474, 16.92], [3.388, 6.659, 11.663]]}, "structure_after_r2SCAN": {"cell_angstrom": [10.5, 10.5, 30.0], "elements": "O Si Si O O O Si O O O O Si O Si Si O Si Si O O O Si Si O O O O O O O O O Si O O O Si Si O O O Si O O O O Si O Si O Si O O O O Si O O Si Si O O Si Si O O Si O Si O O O Hf O O Hf O O Hf O O O Hf Hf Hf O O Hf O O Hf O O Hf O O O Hf O O O O O O Hf Hf O O O O O O O O O O O Hf Hf O O O O O O Hf Hf O O Hf O O Hf Hf Hf O O O O Hf O Hf Hf Hf O O Ra Ta O Ra O O O Ra Ra Ra Ra O O O O Ta O", "tags": "1101111001111010111110111011011110010100000000110000011001111100100100001221221122211221221112221111111221112112122212211121221222112222211112211111111111111111111", "positions_angstrom": [[1.465, 2.524, 9.547], [1.907, 9.162, 9.346], [0.545, 3.571, 8.806], [1.185, 1.71, 11.975], [10.16, 4.244, 9.958], [5.017, 2.068, 9.833], [4.801, 3.137, 13.184], [4.433, 6.752, 5.219], [5.133, 9.379, 5.715], [8.095, 9.34, 10.078], [4.868, 5.523, 9.418], [9.734, 5.583, 10.773], [7.348, 9.3, 12.632], [8.955, 9.348, 6.855], [4.851, 7.288, 12.156], [5.259, 4.156, 5.275], [2.072, 6.822, 10.755], [6.947, 8.973, 11.18], [0.695, 6.761, 17.195], [5.386, 3.736, 14.501], [6.009, 2.291, 12.313], [8.358, 6.497, 8.109], [4.131, 9.812, 11.094], [4.485, 3.994, 11.768], [3.348, 2.386, 13.475], [4.256, 7.725, 7.656], [8.996, 6.52, 9.624], [0.805, 5.981, 11.255], [6.817, 6.023, 8.033], [0.022, 1.459, 16.945], [9.012, 5.335, 12.145], [6.019, 7.644, 10.949], [5.887, 0.838, 9.287], [9.848, 2.943, 7.832], [9.446, 10.3, 8.069], [5.702, 10.194, 10.541], [4.066, 5.213, 5.653], [2.458, 1.141, 12.883], [5.896, 3.523, 7.685], [5.955, 1.586, 5.76], [10.474, 4.151, 5.542], [6.244, 3.152, 6.139], [1.408, 8.662, 7.892], [2.59, 8.597, 5.652], [10.284, 9.016, 5.93], [8.441, 7.936, 7.429], [5.609, 3.128, 10.947], [9.696, 1.097, 10.406], [6.064, 0.06, 6.373], [7.864, 3.404, 5.953], [1.165, 8.214, 6.359], [2.559, 4.74, 5.205], [1.379, 4.453, 7.708], [7.446, 1.184, 9.209], [3.392, 0.587, 11.671], [1.242, 4.994, 6.157], [0.971, 6.608, 6.188], [2.473, 6.473, 9.213], [0.8, 1.345, 10.445], [8.727, 0.214, 9.461], [3.514, 9.292, 9.687], [6.708, 4.002, 10.101], [9.262, 3.897, 6.617], [3.867, 6.323, 8.446], [1.357, 0.11, 9.627], [5.434, 0.229, 7.873], [4.122, 8.143, 6.058], [1.397, 8.29, 10.607], [6.134, 4.733, 8.746], [9.126, 5.378, 7.259], [7.634, 10.082, 6.216], [3.843, 5.244, 7.252], [1.962, 2.944, 20.739], [5.6, 7.538, 23.024], [5.599, 10.261, 22.831], [0.327, 0.563, 19.203], [9.1, 7.538, 23.023], [7.352, 5.052, 24.786], [9.819, 8.325, 17.345], [9.827, 3.844, 15.386], [9.102, 10.261, 22.831], [0.349, 2.611, 24.836], [9.1, 3.759, 24.412], [9.046, 2.991, 20.959], [7.428, 0.588, 19.104], [3.849, 5.052, 24.786], [9.098, 2.287, 23.023], [1.452, 0.041, 16.04], [3.849, 7.86, 24.838], [7.35, 2.61, 24.841], [9.016, 8.402, 20.687], [0.433, 9.457, 20.641], [9.108, 1.918, 19.149], [9.101, 9.008, 24.414], [0.351, 7.86, 24.837], [0.351, 10.303, 24.788], [2.13, 7.269, 19.349], [3.843, 6.003, 19.363], [3.015, 1.098, 16.474], [5.312, 7.46, 19.192], [9.118, 9.72, 18.859], [7.403, 1.591, 21.236], [0.378, 6.888, 21.251], [0.349, 5.053, 24.786], [2.101, 3.758, 24.412], [0.552, 5.77, 19.477], [3.88, 6.764, 21.279], [5.715, 1.728, 19.239], [7.35, 10.301, 24.788], [1.945, 1.758, 19.213], [5.047, 4.432, 19.501], [9.102, 5.012, 22.828], [3.829, 2.389, 21.295], [2.101, 10.261, 22.831], [5.601, 5.012, 22.83], [5.601, 2.287, 23.025], [7.4, 7.136, 21.232], [5.601, 3.759, 24.413], [7.35, 6.423, 23.312], [1.188, 9.745, 17.976], [8.243, 7.572, 16.52], [0.16, 4.176, 20.731], [2.101, 2.286, 23.023], [9.437, 7.166, 19.195], [3.85, 2.611, 24.838], [3.85, 1.172, 23.314], [5.731, 2.964, 20.754], [7.351, 7.86, 24.84], [2.099, 5.012, 22.829], [2.1, 9.008, 24.413], [2.685, 8.72, 16.008], [3.813, 9.326, 20.753], [0.349, 6.422, 23.311], [5.601, 9.008, 24.414], [0.349, 1.172, 23.313], [2.1, 7.538, 23.021], [3.85, 10.302, 24.789], [1.809, 0.256, 14.0], [3.699, 6.02, 17.273], [2.079, 8.37, 21.027], [10.187, 9.414, 15.742], [7.349, 1.172, 23.314], [3.85, 6.423, 23.312], [5.592, 8.277, 20.97], [4.311, 8.849, 12.342], [6.718, 0.049, 17.417], [7.729, 9.993, 15.067], [2.348, 6.92, 16.286], [7.114, 9.488, 20.363], [7.311, 5.743, 18.457], [7.657, 3.204, 16.989], [7.498, 4.078, 20.548], [9.961, 4.519, 18.203], [0.938, 4.259, 13.433], [4.589, 3.061, 16.996], [7.545, 5.495, 14.385], [4.149, 9.934, 18.117], [0.315, 1.608, 21.21], [2.304, 4.624, 19.545], [2.155, 6.055, 14.73], [5.476, 6.606, 13.395], [9.491, 3.117, 17.038], [3.412, 6.647, 11.611]]}, "run_times": ["melt and quench of 2 cells with the learned potential PET-MAD, 64 runs (163 atoms): 2,093 to 5,482 s each on 4 vCPUs (AMD EPYC, Intel Xeon).", "r²SCAN relaxation, 128 runs (163 atoms): 359 to 2,235 s each on 16 vCPUs (AMD EPYC, Intel Xeon).", "HSE06 single point, 4 runs (163 atoms): 521 to 1,198 s each on 16 vCPUs (AMD EPYC, Intel Xeon)."]}